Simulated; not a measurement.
{"formula": "SrTiVO5", "space_group": "C2/c", "property": "magnetic ground state among collinear orders", "method": {"name": "r²SCAN", "program": "dft", "known_error": "On oxides and halides that come out as metals without a U in our tests, it told rightly whether a magnet has a net moment or is an antiferromagnet in 25 of 44, and gave moments to 32 of 38 that have no magnetic order. Its competing phases and elements may have used any of our builds. Put on one zero, their energies agreed within 0.13 meV per atom in nine of ten, but about one magnetic run in fifty ended in another state."}, "notes": ["The moments are spins alone, and a site's is that within a sphere whose radius is about 0.4 of its atom's shortest bond.", "The polarisation is averaged over about 0.1 eV.", "Without a U, r²SCAN can turn an insulating oxide or halide with moments into a metal.", "r²SCAN can give a metal moments that are too large, or that the real one lacks, and can choose the wrong order."], "caution": "Some of these results are doubtful; see the notes after them.", "values": {"magnetic_order": "ferromagnetic", "kind_of_order_is_decided_in_this_method": false, "net_moment_μB_per_formula_unit": 1.0, "magnetisation_T": 0.11, "site_moments_μB": {"Ti": 0.1, "V": 0.65}, "spin_polarisation_at_fermi_level_percent": 100, "whole_band_gap_of_the_insulating_spin_eV": 3.3, "list_of_orders": [{"order": "parallel spins", "energy_meV_per_magnetic_atom": 0}, {"order": "spins opposed in all of the V–V pairs at 4.10 Å and all at 4.93 Å", "energy_meV_per_magnetic_atom": 3.3}, {"order": "spins opposed in none of the V–V pairs at 4.10 Å and half at 4.93 Å", "energy_meV_per_magnetic_atom": 3.6}, {"order": "spins opposed in none of the V–V pairs at 4.10 Å and all at 4.93 Å", "energy_meV_per_magnetic_atom": 3.7}]}, "structure": {"cell": {"a": 6.714, "b": 9.227, "c": 7.216, "beta": 111.97}, "sites": [["Sr", "4e", 0, 0.3265, 0.25], ["Ti", "4a", 0, 0, 0], ["V", "4e", 0, 0.682, 0.25], ["O", "4e", 0, 0.059, 0.25], ["O", "8f", 0.0922, 0.2016, 0.6012], ["O", "8f", 0.1875, 0.4382, 0.9175]], "relaxed_in": "r²SCAN", "starting_structure": "a calculated one from the Alexandria database"}, "ground_state": {"method": "r²SCAN", "program": "dft", "energy_above_hull_meV_per_atom": 53}, "notes_on_the_results": {"notes": ["By their coarse meshes of k-points, the list's energies can be several meV off.", "The magnetic order is undecided, since the lowest states are too close to rank with confidence. One of them has opposed spins and no net moment, and the values are for another.", "This is the lowest state found from 14 collinear starts. The list's distances and energies, per V, are from rougher runs with fewer k-points, on the structure relaxed from parallel spins. With the two compared states relaxed and with the full k-points, the best other state lies 2.9 meV per V higher. The gap depends on the order: in r²SCAN and on the same k-points, another state, with opposed spins and no net moment, has a gap of 0.23 eV. The list leaves out further states, from +4.4 up.", "It is a half-metal, with its gap in the minority spin."]}}